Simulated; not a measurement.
{"formula": "BaCu2Se2", "space_group": "Pnma", "property": "large polarons", "method": {"name": "r²SCAN, by Fröhlich's model and Feynman's solution of it, from the band masses, the Born charges and the vibrations at Γ", "program": "dft", "known_error": "In our tests on six simple semiconductors and halides, the electrons' coupling lay within 20% of the value that follows from measurements in five (listed by Devreese, arXiv:cond-mat/0004497) and was half of it in CuCl (whose measured phonon we took from memory), and holes, edges of d or f bands and compounds of Pb, Bi or Po weren't tested."}, "notes": ["Spin–orbit coupling is left out. Where an edge is made of the levels of Se, other than s levels, it can change that carrier's mass severalfold, and the other values change with the mass.", "Masses are in electron masses, at the polar phonons' energy from each band edge, and α is the Fröhlich coupling. The model leaves out short-range forces, which can trap a carrier whatever its α.", "The remaining notes are on the crystal's structure and ground state.", "r²SCAN puts Cu's and Ag's filled d levels too high, so such a compound's gap is typically 0.6 to 1.1 eV too narrow, and can close."], "caution": "Some of these results are doubtful; see the notes after them.", "structure": {"cell": {"a": 9.576, "b": 4.198, "c": 10.783}, "sites": [["Ba", "4c", 0.2414, 0.25, 0.1772], ["Cu", "4c", 0.0555, 0.25, 0.8885], ["Cu", "4c", 0.0783, 0.25, 0.4572], ["Se", "4c", 0.341, 0.25, 0.4608], ["Se", "4c", 0.4788, 0.25, 0.8309]], "relaxed_in": "r²SCAN", "starting_structure": "a measured one from the Crystallography Open Database"}, "values": {"electron_frohlich_coupling": 0.679, "electron_polaron_binding_meV": 13, "electron_polaron_mass_m_e": 0.25, "hole_frohlich_coupling": 1.11, "hole_polaron_binding_meV": 21, "hole_polaron_mass_m_e": 0.62, "mean_longitudinal_polar_phonon_meV": 19}, "ground_state": {"method": "r²SCAN", "program": "dft", "energy_above_hull_meV_per_atom": 1, "magnetic_order": "none"}, "notes_on_the_results": {"notes": ["ε∞ is 8.97 and ε₀ is 16.7, and 1/ε∞ − 1/ε₀, as a mean over directions, is 0.0518. The longitudinal polar modes that screen most lie between 14 and 24 meV.", "Electrons, at Γ: the conductivity mass is 0.22, and α uses ⟨√m⟩² = 0.23. Summed over the polar modes, α is 0.68, and with a mean phonon of 19 meV the length √(ħ/2mω) is 29.4 Å. The polaron is bound by 13.1 meV, and its mass is 0.25. By direction and band, the masses run from about 0.16 to 0.52 or more, so one mass stands for them only roughly.", "Holes, at Γ: the conductivity mass is 0.47, and α uses ⟨√m⟩² = 0.63. Summed over the polar modes, α is 1.11, and with a mean phonon of 19 meV the length √(ħ/2mω) is 17.8 Å. The polaron is bound by 21.5 meV, and its mass is 0.62. With the band's anisotropy, the coupling is taken to add to the polaron's mass as α = 1.52 would in a round band. By direction and band, the masses run from about 0.19 to 1.6 or more, so one mass stands for them only roughly.", "With so narrow a calculated gap, ε∞ and a light band's mass can be far off, and the polarons' values with them.", "The remaining notes are on the crystal's structure and ground state.", "An estimate puts this formula's other structure higher. It rests on a stored DFT result in the DFT code's r²SCAN+D3, shifted by a fit to the scale of the DFT code's r²SCAN. Only the shift depends on a structure that a learned potential relaxed."]}, "run_times": {"this_property": ["r²SCAN DFPT Γ-point phonons, permittivity and Born charges with their ground state (20 atoms, 60 k-points, 220-point k-mesh for the density and further k-points of its own for the field's response): 11 min on 16 vCPUs (AMD EPYC).", "r²SCAN single point with band energies (20 atoms, 60 k-points, bands at 56 k-points): 19 s on 16 vCPUs (AMD EPYC).", "Together these used 2.9 vCPU-hours."]}}